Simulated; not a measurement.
{"formula": "MnFeSe4", "space_group": "C2/m", "property": "one free layer's structure and bands, and the energy to peel it off the crystal", "method": {"name": "r²SCAN+rVV10", "program": "dft", "known_error": "Layers with moments or a Hubbard U are all but untested against measurement, and in our tests of r²SCAN+rVV10 on others its exfoliation energies lay within the wide scatter of measurements for three crystals and 35% under the one measurement for a fourth, and of gapless layers only graphene has been compared, whose work function it put 0.3 eV too low."}, "notes": ["Energies are for each Å² that the layer has in the crystal.", "The layer's values leave out spin–orbit coupling.", "The free layer keeps the order of spins that it has within the crystal, and no other was tried.", "r²SCAN can give a metal moments that the real one lacks, so the layer's may be false, and so may the bands that it has with them.", "The crystal's spins or orbitals distort it. The bulk structure given here averages that out, but the layer keeps it, and its strain and contacts are counted from the distorted crystal.", "The shortest contact between the crystal's layers is Se–Se.", "The layer was relaxed with about 14 Å of vacuum between its images, keeping its symmetry, and wasn't tested for distortions or unstable vibrations. Its cell is converged to about 0.3% by its stress, with any steps made between relaxations in fixed cells.", "The space group and the ground state are the bulk crystal's, as are the sizes of the errors in the later notes, though their warnings about the method hold for the layer too.", "The remaining notes are on the crystal's structure and ground state.", "Without a U, r²SCAN+rVV10 can turn an insulating sulfide or selenide with moments into a metal, as r²SCAN did GaV₄S₈ in our tests, though most such metals had no gap in HSE06 either.", "r²SCAN+rVV10 can give a metal moments that are too large, or that the real one lacks, and can choose the wrong order."], "caution": "Some of these results are doubtful; see the notes after them.", "values": {"exfoliation_energy_meV_per_Å2": 21.9, "exfoliation_energy_meV_per_atom": 79, "layer_band_gap_eV": 0.0, "layer_states_at_fermi_level_per_eV_per_atom": 0.09, "layer_band_overlap_eV": 0.09, "layer_gap_of_one_spin_eV": 0.17, "layer_work_function_eV": 5.27, "layer_magnetic_order": "ferrimagnetic", "layer_net_moment_μB_per_formula_unit": 3.01, "layer_thickness_between_outermost_nuclei_Å": 2.82, "layer_strain_when_freed_percent": {"least": -1.8, "greatest": -1.6}, "layer_spacing_in_the_crystal_Å": 5.59, "shortest_contact_between_layers_Å": 3.47}, "structure": {"free_layer": {"layer_group_in_its_standard_setting": "c2/m11", "cell": {"a": 6.929, "b": 6.929, "gamma": 119.42}, "columns": ["element", "x", "y", "height_Å", "moment_within_its_sphere_μB"], "atoms": [["Mn", 0.0, 0.5, 0.0, 3.18], ["Mn", 0.5, 0.0, 0.0, 3.18], ["Fe", 0.0, 0.0, 0.0, 2.3], ["Fe", 0.5, 0.5, 0.0, -1.99], ["Se", 0.1651, 0.8349, -1.411, -0.09], ["Se", 0.6638, 0.3362, -1.41, -0.09], ["Se", 0.1729, 0.3323, -1.381, -0.08], ["Se", 0.6677, 0.8271, -1.381, -0.08], ["Se", 0.3323, 0.1729, 1.381, -0.08], ["Se", 0.8271, 0.6677, 1.381, -0.08], ["Se", 0.3362, 0.6638, 1.41, -0.09], ["Se", 0.8349, 0.1651, 1.411, -0.09]], "relaxed_in": "r²SCAN+rVV10"}, "bulk_crystal": {"cell": {"a": 12.692, "b": 3.556, "c": 6.086, "beta": 118.28}, "sites": [["Mn", "2a", 0, 0, 0], ["Fe", "2d", 0, 0.5, 0.5], ["Se", "4i", 0.1213, 0, 0.46], ["Se", "4i", 0.3767, 0, 0.0486]], "relaxed_in": "r²SCAN+rVV10", "starting_structure": "a calculated one from the Alexandria database"}}, "ground_state": {"method": "r²SCAN+rVV10", "program": "dft", "energy_above_hull_meV_per_atom": 58, "magnetic_order": "ferrimagnetic", "kind_of_order_is_decided_in_this_method": false}, "notes_on_the_results": {"notes": ["The layer's bands overlap only slightly, and the method makes gaps too narrow, so the real layer may have one.", "The layer is a half-metal, whose Fermi level lies in the gap of one spin.", "The remaining notes are on the crystal's structure and ground state.", "The magnetic order is undecided, since the lowest states are too close to rank with confidence.", "In its magnetic order, a distortion shifts atoms by up to 0.02 Å, which is averaged out in the structure that is given."]}, "run_times": {"this_property": ["r²SCAN+rVV10 single point, 11 runs (spin-polarised): from 17 s (12 atoms, 64 k-points, cell with vacuum) to 19 min (24 atoms, 480 k-points) on 16 vCPUs, summing to 84 min.", "r²SCAN+rVV10 relaxation in a fixed cell, 5 runs (24 atoms, 40 k-points, spin-polarised, cell with vacuum): from 2.6 min (4 steps) to 7.8 min (6 steps) on 16 vCPUs (Intel Xeon), summing to 24 min.", "r²SCAN+rVV10 single point with band energies, 3 runs (12 atoms, 64 k-points, spin-polarised, cell with vacuum): from 73 s (bands at 32 k-points) to 2.0 min (bands at 97 k-points) on 16 vCPUs, summing to 4.6 min.", "Together these used 30 vCPU-hours."]}}